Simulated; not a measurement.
{"formula": "PdSn4Se3", "space_group": "Pm", "property": "electric field gradients and quadrupole couplings", "method": {"name": "r²SCAN+rVV10", "program": "dft", "known_error": "In our tests on 74 crystals, 83 quadrupole couplings of various elements lay typically 10% from the measured ones, and within 25% four times in five, though small ones can be far off."}, "notes": ["The gradients are for atoms at rest. Vzz is the tensor's principal value of largest size. A site's number counts its element's sites in the structure's order.", "Spin–orbit coupling is left out, which can move the gradients at and beside Sn. In our tests it moved some heavy elements' by next to nothing, and Bi's in Bi₂Se₃ by over half."], "caution": "Some of these results are doubtful; see the notes after them.", "structure": {"cell": {"a": 4.124, "b": 4.065, "c": 11.997, "beta": 100.05}, "sites": [["Pd", "1a", 0, 0, 0], ["Sn", "1a", 0.1126, 0, 0.224], ["Sn", "1a", 0.8605, 0, 0.7712], ["Sn", "1b", 0.242, 0.5, 0.4989], ["Sn", "1b", 0.5082, 0.5, 0.0181], ["Se", "1a", 0.7757, 0, 0.5423], ["Se", "1b", 0.3697, 0.5, 0.7349], ["Se", "1b", 0.6257, 0.5, 0.2511]], "relaxed_in": "r²SCAN+rVV10", "starting_structure": "a calculated one from the Open Quantum Materials Database"}, "values": {"sites": {"Pd": {"Vzz_1e21_V_per_m2": null}, "Sn1": {"Vzz_1e21_V_per_m2": -22.6, "asymmetry": 0.02}, "Sn2": {"Vzz_1e21_V_per_m2": -19.5, "asymmetry": 0.01}, "Sn3": {"Vzz_1e21_V_per_m2": -6.43, "asymmetry": 0.14}, "Sn4": {"Vzz_1e21_V_per_m2": 14.8, "asymmetry": 0.02}, "Se1": {"Vzz_1e21_V_per_m2": 5.24, "asymmetry": 0.1, "Vzz_axis": "along c (towards a neighbouring Sn)"}, "Se2": {"Vzz_1e21_V_per_m2": -3.53, "asymmetry": 0.13, "Vzz_axis": "along c"}, "Se3": {"Vzz_1e21_V_per_m2": 1.31, "asymmetry": 0.32, "Vzz_axis": "along a"}}}, "ground_state": {"method": "r²SCAN+rVV10", "program": "dft", "energy_above_hull_meV_per_atom": 116, "magnetic_order": "none"}, "notes_on_the_results": {"notes": ["In 10²¹ V/m², Vzz comes out as −6.06 (asymmetry 0.05) at Pd. That isn't given as a value, since it's what is left of large parts that cancel, on which our codes have disagreed.", "At Se3, a coarser mesh of k-points changes the gradient by 19%.", "By Löwdin's projections, Se1's p orbital along the axis of Vzz holds 1.44 electrons, and the two across it 1.52 each on average; Se2's p orbital along the axis of Vzz holds 1.52 electrons, and the two across it 1.49 each on average; Se3's p orbital along the axis of Vzz holds 1.46 electrons, and the two across it 1.48 each on average. These counts move charge from anions to cations, so they compare only between sites with like neighbours, and to about 0.03 electron. In our tests an imbalance of under 0.2 electron followed the gradient poorly.", "At Sn1, Sn2, Sn3 and Sn4, a coarser mesh of k-points may change the gradient by up to a quarter, or by 0.04 × 10²¹ V/m² where it is small."]}, "run_times": {"this_property": ["r²SCAN+rVV10 single point with electric field gradients, 2 runs (8 atoms): 28 s (960 k-points) and 37 s (2,040 k-points) on 16 vCPUs (AMD EPYC).", "r²SCAN+rVV10 single point (8 atoms, 432 k-points): 17 s on 16 vCPUs (AMD EPYC).", "Together these used 22 vCPU-minutes."]}}